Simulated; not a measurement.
{"formula": "Sr2Fe3Sb(PO4)6", "space_group": "R3", "property": "Mössbauer parameters", "of": {"nucleus": "121Sb"}, "method": {"name": "r²SCAN", "program": "dft", "known_error": "In our tests its isomer shifts missed 16 measured ones by 0.5 mm/s on average, and its quadrupole couplings missed 83 measured ones of various elements, three of them Sb's, by 10% in the median."}, "notes": ["Those differ slightly, which adds to the error of any difference between the runs, and can by itself fail a check.", "The parameters are for atoms at rest. Velocities are for the γ ray of 37.13 keV. They are calculated without the U, on the structure and in the magnetic order that r²SCAN+U gave. The coupling is eQVzz, for the ground level's tabulated quadrupole moment Q of −543 mb (Stone, IAEA, INDC(NDS)-0833, 2021).", "The hyperfine field rests on the calculated magnetic order, leaves out its orbital and dipolar parts, and isn't given as a value. At Sb in Pd₂MnSb it was 15% too large (Phys. Rev. C 13, OSTI 7362589).", "The isomer shift is against InSb, from the density at the nucleus by a straight line that is fitted to the measured shifts of 16 sites. In our tests that line put InSb itself at +0.47 mm/s, and not at zero. How well it ranks similar crystals hasn't been tested.", "Spin–orbit coupling is left out, which can move the gradients at and beside Sb. In our tests it moved some heavy elements' by next to nothing, and Bi's in Bi₂Se₃ by over half.", "The gradients are those of the magnetic state, whose order, uneven filling of the orbitals or slight distortion can give a site a gradient or an asymmetry that the structure's symmetry forbids.", "The remaining notes are on the crystal's structure and ground state.", "In our tests on oxides, the gap in r²SCAN with a U missed measured ones by 0.5 eV on average, and was about as often too wide as too narrow.", "r²SCAN+U can choose the wrong magnetic order, or give one to a crystal that really has none."], "structure": {"cell": {"a": 8.332, "c": 22.882}, "sites": [["Sr", "3a", 0, 0, -0.0002], ["Sr", "3a", 0, 0, 0.4957], ["Fe", "3a", 0, 0, 0.1475], ["Fe", "3a", 0, 0, 0.3465], ["Fe", "3a", 0, 0, 0.6426], ["Sb", "3a", 0, 0, 0.8432], ["P", "9b", -0.0001, 0.7082, 0.744], ["P", "9b", 0.0018, 0.2909, 0.2446], ["O", "9b", 0.0731, 0.2064, 0.8993], ["O", "9b", -0.0242, 0.807, 0.4071], ["O", "9b", 0.069, 0.2258, 0.1929], ["O", "9b", 0.0071, 0.8068, 0.688], ["O", "9b", 0.1466, 0.4534, 0.9681], ["O", "9b", 0.1817, 0.7402, 0.4641], ["O", "9b", 0.1317, 0.4991, 0.2511], ["O", "9b", 0.1944, 0.7406, 0.756]], "relaxed_in": "r²SCAN+U (U = 2.5 eV on Fe)", "starting_structure": "a calculated one from the Materials Project"}, "values": {"sites": {"Sb": {"isomer_shift_mm_per_s": 8.99, "quadrupole_coupling_mm_per_s": 0.63, "Vzz_1e21_V_per_m2": -1.45, "asymmetry": 0, "Vzz_axis": "along c", "contact_hyperfine_field_T": null}}}, "ground_state": {"method": "r²SCAN+U", "program": "dft", "energy_above_hull_meV_per_atom": 0, "magnetic_order": "ferrimagnetic"}, "notes_on_the_results": {"notes": ["At Sb the calculation gives a contact hyperfine field of +6.5 T, counted as positive along the crystal's net spin moment.", "By Löwdin's projections, Sb's valence shell holds 0.94 s and 1.67 p electrons, of which the p orbital along the axis of Vzz holds 0.56 electrons, and the two across it 0.55 each on average. These counts move charge from anions to cations, so they compare only between sites with like neighbours, and to about 0.03 electron. In our tests an imbalance of under 0.2 electron followed the gradient poorly. In a few test crystals an s electron was worth about −19 mm/s of shift, and a p electron +1."]}, "run_times": {"this_property": ["r²SCAN single point, 2 runs (36 atoms, spin-polarised): 17 s (25 k-points) and 39 s (98 k-points) on 16 vCPUs (AMD EPYC).", "r²SCAN single point with electric field gradients (36 atoms, 98 k-points, spin-polarised): 78 s on 16 vCPUs (AMD EPYC).", "r²SCAN single point (36 atoms, 98 k-points, spin-polarised): 87 s on 16 vCPUs (AMD EPYC).", "Together these used 59 vCPU-minutes."]}}